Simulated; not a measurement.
{"formula": "LiSrAl3N4", "space_group": "P-1", "property": "Bader charges", "method": {"name": "r²SCAN, with Bader's analysis of the density", "program": "our DFT code", "known_error": "In our tests on over 100 crystals, our DFT code's and VASP's mean charges of an element differed by 0.01 e in the median, and by about 0.3 e at most, in perchlorates, where our DFT code's match a calculation with all the electrons."}, "notes": ["A Bader charge is not an oxidation state: in a salt it's usually smaller, and in an alloy it also counts how the atoms share the space.", "Our own script averages the atoms' charges, and gives any maximum of the density on a bond between two like atoms of a non-metal or metalloid to those atoms.", "The remaining notes are on the crystal's structure and ground state.", "The gap in r²SCAN is typically 20 to 30% too narrow, by our tests."], "structure": {"cell": {"a": 5.838, "b": 7.473, "c": 9.917, "alpha": 83.63, "beta": 76.83, "gamma": 79.59}, "sites": [["Li", "2i", 0.0313, 0.1738, 0.3881], ["Li", "2i", 0.2897, 0.3203, 0.8552], ["Sr", "2i", 0.4762, 0.1159, 0.1283], ["Sr", "2i", 0.4957, 0.366, 0.3727], ["Al", "2i", 0.031, 0.939, 0.1244], ["Al", "2i", 0.0524, 0.4543, 0.6232], ["Al", "2i", 0.0635, 0.7035, 0.8669], ["Al", "2i", 0.3216, 0.057, 0.6003], ["Al", "2i", 0.325, 0.5597, 0.1019], ["Al", "2i", 0.3318, 0.7915, 0.3525], ["N", "2i", 0.1144, 0.4171, 0.2202], ["N", "2i", 0.1263, 0.145, 0.9957], ["N", "2i", 0.1507, 0.6324, 0.4716], ["N", "2i", 0.1589, 0.9093, 0.7387], ["N", "2i", 0.3018, 0.7908, 0.1674], ["N", "2i", 0.331, 0.2952, 0.6438], ["N", "2i", 0.3373, 0.0228, 0.4117], ["N", "2i", 0.3488, 0.5686, 0.9075]], "relaxed_in": "r²SCAN", "starting_structure": "a calculated one from the Materials Project"}, "values": {"mean_charges_e": {"Li": 0.87, "Sr": 1.49, "Al": 2.47, "N": -2.44}, "mean_basin_volumes_Å3": {"Li": 3.0, "Sr": 15.7, "Al": 3.9, "N": 18.2}}, "ground_state": {"method": "r²SCAN", "program": "our DFT code", "energy_above_hull_meV_per_atom": 0, "magnetic_order": "none"}, "run_times": {"this_property": ["Our DFT code, r²SCAN single point with Bader charges (36 atoms, 100 k-points): 28 s on 16 vCPUs (AMD EPYC)."]}}